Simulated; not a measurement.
{"material": "amorphous SiO₂/largely crystalline HfO₂ with an oxide layer of 75% Al and 25% Sc", "family": "dipole layers between amorphous silica and largely crystalline hafnia", "design": {"dopant": "Sc", "codopant": "Al", "share": 75}, "added_cations_1e14_per_cm2": {"Al": 5.44, "Sc": 1.81}, "method": "Learned potentials made this structure. NEP89 quenched the two films, and PET-MAD relaxed them, and then, with every mass set to 25 u, melted the middle of the stack at 5000 K, held it at 3200 K for 4.5 ps, cooled it to 1400 K in 9 ps and then to 100 K, and relaxed it. r²SCAN at 500 eV (PAW, Γ point, dipole correction) then relaxed it for up to 12 steps, towards 0.12 eV/Å. Atoms tagged 0 stayed where the potentials put them, and those tagged 2 moved as one body. The undoped stacks' and crystalline oxides' values were calculated beforehand in the DFT code, with the same PAW files. A threshold shift is the vacuum step of a blank, which is the same stack with a layer of HfO₂, less this stack's.", "check_against_measurements": "This method missed its check: for six elements, differences between mean shifts were 0.32 V off, where 0.25 was allowed and predicting no change gives 0.44. That supports a large change's direction, and not its size. The other quantities are unchecked. Measured with Al alone, in other stacks: +40 mV for each 10¹⁴/cm² (Suarez-Segovia et al., IEEE Electron Device Letters), and +0.12 V for 0.56 nm of its oxide (Zheng et al., IEEE Transactions on Electron Devices, 2022). Measured with Sc alone, in other stacks: −0.05 V for a whole film of its oxide, with fixed charge taken out (Adachi et al., ECS Transactions 11(4), 157, 2007).", "limits": "There is no silicon channel, gate metal or fixed charge, and the layer was put at the interface by hand. The potentials have no explicit long-range electrostatics. PET-MAD's energies favour large dipoles more than r²SCAN's do, so it probably exaggerates differences between layers. The slab's free faces can set its gap. The melt's height is fixed by an assumed volume for each oxide, which the added thickness mostly repeats.", "note": "This is one small glass. Its step scatters from glass to glass by 0.6 to 1.2 V, depending on the layer, so only the mean of many is a prediction. A state's shares are as the DFT code divides it among the atoms, and another division would give other shares.", "zero_of_the_shifts": "The blank only adds HfO₂ to HfO₂, which should shift nothing, yet its vacuum step lies 0.26 ± 0.05 V from that of the stack with no layer, for an unknown cause. So the zero of these shifts is unsure by about that much, and those from the blank were mostly more negative than the measured ones.", "threshold_shift_of_all_cells_V": {"mean": 0.098, "standard_error": 0.076, "cells": 128, "mean_from_the_stack_with_no_layer": 0.363}, "r2SCAN": {"vacuum_step_hafnia_less_silica_eV": -1.889, "slab_gap_eV": 3.005, "highest_filled_state_shares": {"Si": 0.01, "O": 0.96, "Hf": 0.02, "Al": 0.01, "Sc": 0.0}, "lowest_empty_state_shares": {"Si": 0.0, "O": 0.46, "Hf": 0.54, "Al": 0.0, "Sc": 0.0}, "threshold_shift_V": 0.728, "largest_force_left_eV_per_angstrom": 0.097, "dopants": {"Al": {"effective_coordination_number": 4.35, "oxygen_bond_angstrom": 1.82, "share_of_its_oxygens_on_Si": 0.27, "share_of_its_oxygens_on_Hf": 0.81}, "Sc": {"effective_coordination_number": 4.21, "oxygen_bond_angstrom": 2.048, "share_of_its_oxygens_on_Si": 0.33, "share_of_its_oxygens_on_Hf": 0.78}}, "Si_O_Si_bridges": 43, "oxygens_on_one_Si": 10, "O_O_bonds": 0}, "structure_from_the_learned_potentials": {"cell_angstrom": [10.5, 10.5, 29.0], "elements": "Si Si O O Si O Si O Si Si O O O O O O Si O O Si O O Si O O O O O Si O O O O Si O O Si Si O O Si O Si Si O O Si Si O O O O O O Si O O O O O O O Si O O Si O Si Si O O Si O O O O O O Hf O Hf O O O Hf O O O O O O O Hf O O Hf O O O Hf O Hf Hf Hf Hf O Hf O Hf Hf O Hf O O O O O Hf O O Hf Hf O O Hf Hf O O O O O O O O O Hf Hf O O O Hf O Hf Hf Al O O Sc O Al O Al O O O O Sc O Al Al O O O Al", "tags": "01010000111000011101111001001111111001100001110001010110001110011110111022211112211121111122122211112122122121122121211221212111121112221121111211111111111111111111", "positions_angstrom": [[4.026, 0.804, 6.248], [8.726, 4.639, 10.488], [7.85, 9.579, 5.402], [8.079, 6.031, 9.959], [6.425, 9.243, 6.16], [7.815, 1.216, 8.616], [9.622, 6.257, 6.078], [5.628, 2.714, 8.896], [4.984, 7.775, 11.119], [2.749, 2.458, 10.744], [1.69, 5.425, 11.859], [0.784, 2.546, 5.558], [5.471, 4.987, 5.609], [0.204, 5.222, 5.377], [9.85, 6.064, 7.696], [6.037, 7.632, 9.896], [6.969, 2.155, 9.606], [1.883, 9.92, 9.658], [6.724, 6.075, 7.67], [6.643, 6.262, 9.277], [10.214, 4.575, 9.844], [3.604, 3.764, 10.331], [1.589, 4.111, 12.786], [9.876, 7.841, 5.731], [8.093, 5.905, 5.568], [4.608, 9.336, 11.207], [2.8, 4.302, 5.497], [1.184, 4.244, 7.57], [5.649, 6.66, 14.038], [6.685, 1.253, 10.939], [1.706, 6.093, 9.222], [2.1, 1.979, 9.352], [8.976, 1.769, 11.839], [4.712, 4.011, 9.184], [5.628, 5.144, 9.83], [3.598, 0.368, 7.782], [8.024, 10.09, 8.526], [2.135, 6.464, 10.739], [5.567, 7.273, 12.559], [4.524, 2.376, 6.092], [1.084, 0.961, 5.861], [5.212, 10.276, 5.776], [9.383, 9.387, 5.972], [9.369, 8.861, 12.551], [8.683, 4.573, 12.121], [3.715, 1.304, 11.31], [1.238, 4.073, 5.958], [2.177, 0.593, 8.571], [4.113, 4.438, 7.749], [0.016, 8.741, 13.724], [6.049, 7.687, 5.761], [3.684, 6.876, 10.792], [2.629, 0.649, 5.38], [8.23, 9.865, 10.121], [8.082, 0.482, 11.418], [6.734, 9.429, 7.762], [9.28, 9.691, 7.577], [1.032, 0.646, 7.448], [7.865, 3.451, 9.872], [1.579, 2.824, 11.777], [1.27, 7.764, 11.076], [10.432, 10.447, 5.279], [4.257, 4.004, 6.192], [8.128, 9.924, 12.671], [6.881, 5.604, 14.141], [1.314, 9.342, 11.044], [10.314, 9.703, 11.453], [0.467, 5.274, 8.59], [3.936, 10.455, 12.162], [8.748, 7.398, 12.394], [2.308, 9.818, 12.323], [6.55, 6.152, 6.075], [5.553, 9.865, 22.909], [8.018, 8.446, 21.566], [3.003, 9.989, 23.022], [2.308, 0.746, 14.467], [5.677, 5.145, 16.968], [10.447, 4.438, 17.929], [0.813, 1.34, 15.691], [0.026, 10.017, 23.065], [9.854, 1.442, 22.712], [9.321, 9.692, 19.025], [0.234, 8.316, 20.991], [1.208, 6.476, 19.42], [9.621, 4.78, 22.579], [8.218, 4.916, 16.938], [9.436, 6.298, 14.781], [0.022, 4.545, 20.835], [4.622, 2.664, 18.877], [6.795, 3.983, 19.095], [3.114, 6.646, 22.95], [8.042, 4.594, 21.395], [3.096, 1.078, 18.826], [0.618, 3.105, 22.859], [8.487, 6.472, 23.04], [6.774, 10.05, 21.339], [3.559, 7.153, 17.596], [1.751, 2.707, 19.357], [5.328, 5.326, 20.762], [10.087, 4.618, 15.76], [5.582, 1.39, 21.103], [9.992, 7.854, 18.922], [4.258, 8.328, 22.46], [1.947, 3.101, 21.333], [6.615, 1.91, 18.911], [2.77, 8.356, 21.046], [1.659, 10.052, 21.416], [2.868, 4.658, 17.794], [4.309, 1.142, 22.713], [10.154, 0.919, 19.11], [6.215, 7.734, 18.051], [9.68, 8.121, 22.617], [0.427, 6.532, 22.921], [5.579, 8.313, 20.735], [2.848, 4.894, 21.105], [8.604, 2.292, 19.499], [5.835, 1.832, 23.721], [4.837, 4.661, 18.748], [1.153, 6.038, 16.117], [8.705, 3.052, 23.421], [6.984, 6.42, 21.523], [8.876, 4.454, 19.223], [8.093, 0.962, 21.991], [10.062, 1.6, 14.299], [4.377, 5.029, 22.614], [4.016, 8.118, 15.968], [4.173, 10.023, 19.053], [8.433, 3.552, 14.695], [4.233, 6.225, 14.696], [3.534, 3.106, 22.784], [0.272, 1.275, 21.058], [8.552, 6.438, 19.598], [4.659, 0.128, 13.546], [5.606, 6.858, 22.897], [2.788, 1.238, 21.192], [1.741, 6.556, 21.352], [6.779, 3.649, 15.863], [6.725, 10.345, 19.331], [6.066, 4.385, 23.401], [6.087, 7.737, 15.245], [0.181, 7.849, 15.715], [8.997, 7.678, 17.021], [7.22, 6.794, 16.725], [6.895, 2.899, 22.481], [1.554, 9.678, 14.109], [0.952, 8.009, 17.589], [1.477, 10.412, 19.37], [4.119, 1.039, 15.267], [6.913, 2.051, 17.006], [1.449, 3.393, 17.745], [4.497, 9.948, 16.338], [8.507, 5.927, 13.289], [0.182, 4.081, 13.602], [0.05, 1.881, 17.491], [2.86, 4.012, 13.726], [2.714, 1.633, 16.995], [3.374, 4.462, 15.485], [4.904, 3.066, 15.344], [5.53, 8.986, 19.021], [9.354, 2.803, 13.24], [0.491, 9.89, 15.791], [1.316, 3.476, 15.935], [2.323, 8.312, 14.934], [1.958, 6.422, 17.78]]}, "structure_after_r2SCAN": {"cell_angstrom": [10.5, 10.5, 29.0], "elements": "Si Si O O Si O Si O Si Si O O O O O O Si O O Si O O Si O O O O O Si O O O O Si O O Si Si O O Si O Si Si O O Si Si O O O O O O Si O O O O O O O Si O O Si O Si Si O O Si O O O O O O Hf O Hf O O O Hf O O O O O O O Hf O O Hf O O O Hf O Hf Hf Hf Hf O Hf O Hf Hf O Hf O O O O O Hf O O Hf Hf O O Hf Hf O O O O O O O O O Hf Hf O O O Hf O Hf Hf Al O O Sc O Al O Al O O O O Sc O Al Al O O O Al", "tags": "01010000111000011101111001001111111001100001110001010110001110011110111022211112211121111122122211112122122121122121211221212111121112221121111211111111111111111111", "positions_angstrom": [[4.026, 0.804, 6.248], [8.766, 4.603, 10.475], [7.85, 9.579, 5.402], [8.108, 5.996, 9.97], [6.425, 9.243, 6.16], [7.815, 1.216, 8.616], [9.622, 6.257, 6.078], [5.628, 2.714, 8.896], [5.042, 7.784, 11.06], [2.77, 2.469, 10.724], [1.781, 5.447, 11.826], [0.784, 2.546, 5.558], [5.471, 4.987, 5.609], [0.204, 5.222, 5.377], [9.85, 6.064, 7.696], [6.109, 7.636, 9.858], [6.966, 2.146, 9.61], [1.932, 9.895, 9.63], [6.724, 6.075, 7.67], [6.681, 6.243, 9.271], [10.246, 4.53, 9.828], [3.604, 3.783, 10.31], [1.709, 4.147, 12.761], [9.876, 7.841, 5.731], [8.093, 5.905, 5.568], [4.646, 9.34, 11.115], [2.8, 4.302, 5.497], [1.184, 4.244, 7.57], [5.814, 6.652, 13.958], [6.717, 1.246, 10.956], [1.696, 6.124, 9.207], [2.079, 1.969, 9.367], [9.028, 1.76, 11.845], [4.727, 4.02, 9.176], [5.653, 5.141, 9.832], [3.598, 0.368, 7.782], [8.024, 10.09, 8.526], [2.194, 6.49, 10.701], [5.65, 7.292, 12.497], [4.524, 2.376, 6.092], [1.084, 0.961, 5.861], [5.212, 10.276, 5.776], [9.383, 9.387, 5.972], [9.462, 8.883, 12.525], [8.812, 4.545, 12.11], [3.771, 1.333, 11.264], [1.238, 4.073, 5.958], [2.177, 0.593, 8.571], [4.113, 4.438, 7.749], [0.119, 8.802, 13.696], [6.049, 7.687, 5.761], [3.746, 6.885, 10.722], [2.629, 0.649, 5.38], [8.252, 9.866, 10.121], [8.126, 0.482, 11.416], [6.734, 9.429, 7.762], [9.28, 9.691, 7.577], [1.032, 0.646, 7.448], [7.872, 3.431, 9.89], [1.622, 2.84, 11.786], [1.347, 7.78, 11.104], [10.432, 10.447, 5.279], [4.257, 4.004, 6.192], [8.197, 9.916, 12.664], [7.022, 5.571, 14.045], [1.382, 9.354, 11.029], [10.38, 9.728, 11.418], [0.467, 5.274, 8.59], [4.024, 10.472, 12.081], [8.882, 7.403, 12.359], [2.394, 9.856, 12.278], [6.55, 6.152, 6.075], [5.828, 9.952, 22.827], [8.294, 8.533, 21.484], [3.278, 10.076, 22.94], [2.53, 0.774, 14.383], [5.888, 5.195, 16.903], [10.656, 4.488, 17.876], [1.065, 1.411, 15.608], [0.301, 10.104, 22.983], [10.13, 1.53, 22.63], [9.593, 9.778, 18.984], [0.507, 8.392, 20.915], [1.474, 6.564, 19.339], [9.897, 4.867, 22.498], [8.422, 4.968, 16.904], [9.518, 6.353, 14.775], [0.31, 4.64, 20.77], [4.85, 2.754, 18.811], [7.013, 4.051, 19.04], [3.39, 6.734, 22.868], [8.318, 4.681, 21.314], [3.341, 1.165, 18.705], [0.893, 3.192, 22.777], [8.763, 6.559, 22.958], [7.05, 10.138, 21.257], [3.766, 7.254, 17.478], [2.014, 2.789, 19.272], [5.592, 5.413, 20.688], [10.274, 4.669, 15.708], [5.858, 1.477, 21.022], [10.236, 7.934, 18.86], [4.533, 8.416, 22.379], [2.223, 3.188, 21.251], [6.834, 1.977, 18.857], [3.046, 8.443, 20.964], [1.934, 10.139, 21.334], [3.084, 4.749, 17.714], [4.585, 1.23, 22.631], [10.406, 1.009, 19.046], [6.46, 7.783, 17.981], [9.955, 8.208, 22.535], [0.703, 6.619, 22.839], [5.827, 8.414, 20.65], [3.123, 4.981, 21.024], [8.839, 2.37, 19.418], [6.11, 1.92, 23.639], [5.068, 4.74, 18.679], [1.302, 6.11, 16.061], [8.98, 3.139, 23.339], [7.259, 6.508, 21.441], [9.081, 4.529, 19.148], [8.369, 1.049, 21.909], [10.328, 1.68, 14.208], [4.652, 5.117, 22.533], [4.198, 8.155, 15.827], [4.481, 10.159, 18.953], [8.61, 3.556, 14.666], [4.408, 6.228, 14.642], [3.809, 3.194, 22.702], [0.543, 1.379, 20.979], [8.789, 6.518, 19.551], [4.833, 0.116, 13.423], [5.881, 6.946, 22.815], [3.063, 1.325, 21.11], [2.016, 6.643, 21.27], [6.96, 3.69, 15.8], [7.014, 10.41, 19.251], [6.341, 4.472, 23.319], [6.289, 7.732, 15.147], [0.341, 7.916, 15.654], [9.203, 7.763, 16.99], [7.45, 6.846, 16.641], [7.17, 2.986, 22.4], [1.704, 9.728, 14.053], [1.169, 8.102, 17.51], [1.74, 10.506, 19.299], [4.364, 1.057, 15.145], [7.1, 2.105, 16.954], [1.662, 3.491, 17.686], [4.726, 9.964, 16.209], [8.658, 5.932, 13.248], [0.315, 4.181, 13.601], [0.318, 1.946, 17.421], [3.01, 4.027, 13.653], [2.995, 1.698, 16.87], [3.566, 4.456, 15.412], [5.117, 3.096, 15.24], [5.8, 9.072, 18.926], [9.493, 2.835, 13.187], [0.721, 9.96, 15.726], [1.546, 3.554, 15.879], [2.489, 8.342, 14.824], [2.176, 6.514, 17.688]]}, "run_times": ["melt and quench of 2 cells with the learned potential PET-MAD, 64 runs (164 atoms): 2,439 to 7,395 s each on 4 vCPUs (AMD EPYC, Intel Xeon).", "r²SCAN relaxation, 128 runs (164 atoms): 96 to 941 s each on 16 vCPUs (AMD EPYC, Intel Xeon).", "HSE06 single point, 4 runs (164 atoms): 360 to 808 s each on 16 vCPUs (AMD EPYC, Intel Xeon)."]}